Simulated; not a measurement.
{"formula": "GaTe", "space_group": "C2/m", "property": "point defect", "of": {"defect": "As on Te's site", "site": ["Te", "4i", 0.3395, 0, 0.3249]}, "method": {"name": "HSE06 supercell at one k-point, with the atoms held where r²SCAN+rVV10 left them after a search in PBEsol, and corrected for its size", "program": "VASP 6.6.1, with our DFT code for the band gap and the permittivities, and pydefect 0.10.1 for the correction", "known_error": "Only two deep acceptors' levels were checked, which were 0.06 and 0.13 eV deeper than measured."}, "notes": ["Charges from +1 to −1 were calculated, in a supercell of 48 atoms whose images lie 10.7 Å apart. There, at one mean-value k-point, away from Γ, VASP relaxed nine defect structures with PBEsol, and then, with r²SCAN+rVV10, the best at each charge that the defect held. A relaxation stops, often at its first step in the second functional, once it is predicted to gain under 4 meV more in the first or 8 meV in the second, and that gain is counted. One that runs out of steps may have up to 50 meV left. The size correction (after Kumagai and Oba) uses a static permittivity of 7.7 to 12.3 by axis. Of three sites it is on the one that is lowest at a charge of −1, by 0.13 and 0.13 eV in PBEsol. Its other charges were started only there, and on another site its levels may differ.", "Only the nearest neighbours are listed, so longer bonds may be left out.", "The remaining notes are on the crystal's structure and ground state.", "The gap in r²SCAN+rVV10 is typically 20 to 30% too narrow, by our tests."], "caution": "Some of these results are doubtful; see the notes after them.", "values": {"host_band_gap_eV": 1.68, "stable_charges": [0, -1], "transition_levels": [{"charges": "0/-1", "above_valence_band_eV": null, "below_conduction_band_eV": null}]}, "structure": {"cell": {"a": 17.595, "b": 4.084, "c": 10.543, "beta": 105.3}, "sites": [["Ga", "4i", 0.0629, 0, 0.0824], ["Ga", "4i", 0.2604, 0, 0.6986], ["Ga", "4i", 0.3623, 0, 0.583], ["Te", "4i", 0.0409, 0, 0.3253], ["Te", "4i", 0.3395, 0, 0.3249], ["Te", "4i", 0.345, 0, 0.9482]], "relaxed_in": "r²SCAN+rVV10", "starting_structure": "a measured one from the Crystallography Open Database"}, "ground_state": {"method": "r²SCAN+rVV10", "program": "our DFT code", "energy_above_hull_meV_per_atom": 0, "magnetic_order": "none"}, "notes_on_the_results": {"notes": ["VASP then ran HSE06 on three of the defect's structures and on the perfect cell, with the atoms held. Those are the states that were stable in r²SCAN or might become so, and the hybrid hasn't tested any other charge. The valence-band top is the perfect cell's highest level, moved by r²SCAN's step from its k-point to the true top, and the gap of 1.7 eV is HSE06's by our DFT code. These values leave out spin–orbit coupling, which narrows the ground state's gap by 0.05 eV.", "A carrier is widely spread in the hybrid. In so small a cell its exchange with itself and the size correction then make its level too deep, so that isn't settled. In our tests such acceptors came out 0.15 to 0.35 eV deeper than measured.", "As the Fermi level rises through the gap, the defect's charge goes from 0 to −1. (0/−1) isn't settled, and came out 0.17 eV above the valence-band top and 1.51 eV below the conduction-band bottom. No positive state was found to be stable in the gap (though the crossing (+1/0) lies only 0.11 eV inside the valence band).", "Counting from the valence-band top, the study from r²SCAN+rVV10's energies, in the same gap, has (0/−1) shallow, about 0.051 eV from the valence-band top by a hydrogen-like model.", "At a charge of −1, it has 3 Ga at 2.45 Å, where Te had 3 Ga at 2.66 Å. At a charge of 0, with one unpaired electron, it has 3 Ga at 2.44 Å, where Te had 3 Ga at 2.66 Å.", "At a charge of 0 a carrier has a wide orbital, which in so small a cell gains up to 0.09 eV too much by exchange with itself, so it may be bound that much less."]}, "run_times": {"this_property": ["Our DFT code, r²SCAN single point, 2 runs (12 atoms): 7 s (36 k-points) and 12 s (120 k-points) on 4 vCPUs (AMD EPYC).", "Our DFT code, r²SCAN single point with band energies (12 atoms, 36 k-points, bands at 63 k-points): 13 s on 16 vCPUs (AMD EPYC).", "Our DFT code, r²SCAN single point with band energies, 4 runs (12 atoms): from 7 s (36 k-points, bands at 11 k-points) to 15 s (60 k-points, bands at 4 k-points) on 4 vCPUs (AMD EPYC), summing to 44 s.", "Our DFT code, HSE06 single point with band energies (12 atoms, 60 k-points, bands at 5 k-points): 2.7 min on 32 vCPUs (AMD EPYC).", "Our DFT code, r²SCAN DFPT Γ-point phonons, permittivity and Born charges with their ground state (12 atoms, 60 k-points, further k-points of its own for the field's response): 3.0 min on 16 vCPUs (AMD EPYC).", "pydefect, finite-size charge corrections, 10 runs: 1 to 3 s each on 4 vCPUs (AMD EPYC), summing to 24 s.", "Its runs, timed or not, include those on the perfect crystal, and the semilocal search for the defect's structures."]}}